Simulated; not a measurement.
{"material": "amorphous SiO₂/largely crystalline HfO₂ with an oxide layer of 75% W and 25% Yb", "family": "dipole layers between amorphous silica and largely crystalline hafnia", "design": {"dopant": "W", "codopant": "Yb", "share": 25}, "added_cations_1e14_per_cm2": {"W": 5.44, "Yb": 1.81}, "method": "Learned potentials made this structure. NEP89 quenched the two films, and PET-MAD relaxed them, and then, with every mass set to 25 u, melted the middle of the stack at 5000 K, held it at 3200 K for 4.5 ps, cooled it to 1400 K in 9 ps and then to 100 K, and relaxed it. r²SCAN in VASP at 420 eV (PAW, Γ point, dipole correction) then relaxed it for up to 12 steps, towards 0.12 eV/Å. Atoms tagged 0 stayed where the potentials put them, and those tagged 2 moved as one body. A threshold shift is the vacuum step of a blank, which is the same stack with a layer of HfO₂, less this stack's. The learned potential is poor for open 4f shells, so it melted Lu in place of Yb, and only the DFT relaxation tells the two apart. There Yb is trivalent, with its 4f electrons held in the core, so their levels are left out of the gap. Our DFT code has no PAW file of Eu, Gd or Yb with 4f in the core, so VASP calculated these cells. The undoped ones are our DFT code's.", "check_against_measurements": "This method missed its check: for six elements, differences between mean shifts were 0.32 V off, where 0.25 was allowed and predicting no change gives 0.44. That supports a large change's direction, and not its size. The other quantities are unchecked. No measured shift was compared for W. No measured shift was compared for Yb.", "limits": "There is no silicon channel, gate metal or fixed charge, and the layer was put at the interface by hand. The potentials have no explicit long-range electrostatics. PET-MAD's energies favour large dipoles more than r²SCAN's do, so it probably exaggerates differences between layers. The slab's free faces can set its gap. The melt's height is fixed by an assumed volume for each oxide, which the added thickness mostly repeats.", "note": "This is one small glass. Its step scatters from glass to glass by 0.6 to 1.2 V, depending on the layer, so only the mean of many is a prediction. A state's shares are of its weight inside VASP's PAW spheres, and another division would give other shares.", "zero_of_the_shifts": "The blank only adds HfO₂ to HfO₂, which should shift nothing, yet its vacuum step lies 0.26 ± 0.05 V from that of the stack with no layer, for an unknown cause. So the zero of these shifts is unsure by about that much, and those from the blank were mostly more negative than the measured ones. This layer's mean shift is negative from the blank and positive from the stack with no layer, so the calculation doesn't show which way it moves a threshold.", "threshold_shift_of_all_cells_V": {"mean": -0.183, "standard_error": 0.09, "cells": 126, "mean_from_the_stack_with_no_layer": 0.083}, "r2SCAN": {"vacuum_step_hafnia_less_silica_eV": -1.88, "slab_gap_eV": 3.331, "highest_filled_state_shares": {"O": 0.94, "Si": 0.0, "Hf": 0.0, "W": 0.02, "Yb": 0.03}, "lowest_empty_state_shares": {"O": 0.24, "Si": 0.0, "Hf": 0.09, "W": 0.64, "Yb": 0.03}, "threshold_shift_V": 0.103, "largest_force_left_eV_per_angstrom": 0.151, "dopants": {"W": {"effective_coordination_number": 4.01, "oxygen_bond_angstrom": 1.805, "share_of_its_oxygens_on_Si": 0.19, "share_of_its_oxygens_on_Hf": 0.38}, "Yb": {"effective_coordination_number": 6.0, "oxygen_bond_angstrom": 2.237, "share_of_its_oxygens_on_Si": 0.36, "share_of_its_oxygens_on_Hf": 0.27}}, "Si_O_Si_bridges": 44, "oxygens_on_one_Si": 8, "O_O_bonds": 0}, "structure_from_the_learned_potentials": {"cell_angstrom": [10.5, 10.5, 31.0], "elements": "O O Si O Si Si Si O O O O Si O O O O O O O Si O Si O Si O Si Si O O Si O Si O O O O O Si O O Si O Si Si O O Si O O O O Si Si O O O Si O Si O O O O O O O O Si O Si Si O O O O O Hf O O Hf Hf Hf O O Hf O O O O O Hf O O Hf Hf Hf Hf O O O O O Hf O Hf O O O Hf O O O O O O O Hf Hf Hf Hf Hf O Hf Hf O O O O O O Hf O O Hf O O O Hf O O Hf O O O W O O O O O W O O O O W O W O W W O O O O Yb O O O Yb O O O", "tags": "10101110010010010110101010010010010000111011101000000100111001110110001011212111111121122221121212111121122121122222111111212111111121111221111111111111111111111111111111111", "positions_angstrom": [[3.782, 1.332, 10.159], [4.858, 1.587, 7.813], [5.651, 5.731, 10.308], [4.294, 5.002, 6.892], [0.278, 3.76, 11.448], [2.792, 5.403, 11.312], [3.884, 7.837, 10.261], [9.667, 4.363, 6.296], [8.791, 8.791, 8.439], [1.686, 4.316, 10.831], [9.619, 6.216, 7.959], [8.195, 3.984, 6.917], [4.311, 4.928, 10.875], [8.882, 0.385, 5.345], [7.023, 5.058, 6.561], [9.59, 4.53, 10.658], [2.601, 3.229, 6.08], [3.712, 9.352, 10.774], [7.914, 2.512, 10.758], [2.325, 1.642, 6.181], [2.641, 6.922, 10.765], [7.65, 1.052, 6.191], [6.02, 0.004, 11.217], [9.894, 7.629, 8.696], [6.511, 1.828, 13.564], [5.708, 5.776, 7.148], [1.197, 8.036, 6.42], [8.929, 6.56, 12.506], [0.794, 8.129, 8.017], [0.125, 5.529, 6.866], [5.307, 7.244, 10.845], [8.999, 10.402, 8.445], [2.305, 1.253, 7.784], [6.139, 8.299, 15.997], [0.942, 1.291, 5.438], [7.701, 0.554, 7.743], [5.988, 5.991, 8.736], [3.509, 1.893, 8.691], [8.41, 0.51, 12.358], [7.967, 8.696, 11.396], [6.025, 7.995, 14.376], [0.524, 9.231, 5.567], [7.21, 9.908, 12.165], [4.411, 0.264, 11.204], [10.252, 8.794, 12.813], [8.339, 3.732, 8.514], [1.166, 5.104, 13.93], [3.242, 3.494, 8.7], [4.696, 9.592, 7.257], [5.389, 7.23, 6.487], [7.774, 2.646, 6.138], [4.857, 0.524, 6.555], [4.173, 8.086, 7.164], [6.983, 4.921, 10.729], [3.883, 7.493, 8.658], [3.593, 0.827, 5.572], [8.165, 3.976, 10.123], [2.673, 7.209, 16.361], [9.345, 7.915, 11.731], [1.544, 5.079, 7.526], [6.196, 0.616, 5.657], [10.45, 2.173, 11.329], [2.468, 5.609, 12.927], [10.059, 7.532, 10.318], [0.556, 6.672, 5.799], [9.267, 0.38, 9.933], [0.326, 4.072, 13.027], [10.387, 0.167, 5.925], [2.803, 8.039, 6.304], [2.924, 4.26, 7.295], [9.026, 1.404, 11.153], [10.269, 0.291, 7.535], [5.078, 2.723, 22.174], [8.518, 0.951, 22.819], [6.111, 4.446, 23.832], [7.479, 2.722, 21.144], [1.836, 6.192, 24.808], [2.983, 7.711, 21.141], [5.53, 4.618, 19.551], [1.513, 6.082, 21.09], [6.056, 9.234, 19.452], [4.52, 6.367, 20.062], [1.592, 1.751, 19.057], [8.485, 8.022, 22.808], [9.522, 0.944, 24.586], [5.454, 0.681, 19.96], [6.899, 5.126, 17.29], [6.11, 0.946, 23.839], [8.308, 2.694, 24.933], [3.166, 7.944, 24.77], [6.999, 6.198, 23.213], [7.838, 8.01, 18.999], [5.469, 7.983, 20.858], [1.837, 9.69, 24.812], [4.134, 7.978, 22.86], [7.0, 2.695, 23.214], [1.439, 2.456, 20.924], [8.306, 6.188, 24.929], [7.758, 6.086, 21.285], [3.192, 4.701, 20.989], [7.553, 9.802, 21.07], [10.007, 9.593, 20.168], [9.523, 4.444, 24.573], [2.409, 6.293, 19.143], [3.456, 0.729, 18.887], [3.162, 0.942, 24.759], [0.085, 2.686, 23.87], [4.493, 9.641, 18.175], [7.0, 9.696, 23.217], [8.552, 4.316, 22.848], [2.531, 6.102, 22.977], [8.305, 9.69, 24.939], [0.084, 6.191, 23.873], [0.084, 9.69, 23.881], [6.109, 7.946, 23.84], [0.797, 4.439, 25.646], [3.976, 4.448, 22.906], [4.031, 0.96, 22.901], [0.686, 10.278, 17.952], [9.142, 4.425, 20.92], [7.104, 7.113, 17.344], [0.595, 4.329, 21.568], [9.522, 7.944, 24.582], [8.954, 7.765, 20.745], [3.164, 4.446, 24.758], [5.382, 7.222, 18.452], [3.133, 1.124, 21.0], [2.582, 9.711, 22.925], [7.07, 2.638, 18.423], [4.434, 2.584, 18.442], [5.704, 2.656, 20.166], [5.013, 9.763, 22.532], [0.796, 0.944, 25.655], [9.113, 0.798, 20.853], [0.434, 8.209, 17.893], [5.031, 6.107, 22.291], [0.424, 7.761, 21.624], [1.835, 2.691, 24.806], [0.795, 7.938, 25.653], [2.385, 0.165, 17.083], [1.412, 9.448, 21.222], [5.731, 2.895, 16.039], [0.429, 5.48, 17.227], [2.59, 2.723, 22.914], [4.894, 1.867, 14.065], [4.232, 5.014, 16.854], [2.175, 9.262, 14.514], [6.857, 6.639, 14.062], [0.526, 0.817, 21.664], [7.032, 10.244, 17.717], [8.724, 6.13, 14.358], [0.722, 0.898, 13.69], [6.582, 9.285, 13.534], [4.456, 7.666, 14.28], [10.399, 9.962, 15.958], [0.537, 9.81, 14.25], [2.058, 9.685, 19.409], [7.895, 1.263, 17.487], [4.346, 3.593, 13.984], [5.484, 3.922, 17.42], [1.468, 6.767, 17.612], [2.002, 4.663, 15.18], [8.236, 1.547, 15.851], [4.051, 0.93, 12.649], [10.018, 6.064, 20.053], [3.849, 9.254, 16.076], [4.584, 0.62, 15.34], [8.482, 4.48, 14.602], [8.627, 7.015, 15.964], [3.825, 5.559, 14.78], [9.434, 0.916, 18.393], [0.144, 6.3, 14.362], [9.854, 2.626, 20.304]]}, "structure_after_r2SCAN": {"cell_angstrom": [10.5, 10.5, 31.0], "elements": "O O Si O Si Si Si O O O O Si O O O O O O O Si O Si O Si O Si Si O O Si O Si O O O O O Si O O Si O Si Si O O Si O O O O Si Si O O O Si O Si O O O O O O O O Si O Si Si O O O O O Hf O O Hf Hf Hf O O Hf O O O O O Hf O O Hf Hf Hf Hf O O O O O Hf O Hf O O O Hf O O O O O O O Hf Hf Hf Hf Hf O Hf Hf O O O O O O Hf O O Hf O O O Hf O O Hf O O O W O O O O O W O O O O W O W O W W O O O O Yb O O O Yb O O O", "tags": "10101110010010010110101010010010010000111011101000000100111001110110001011212111111121122221121212111121122121122222111111212111111121111221111111111111111111111111111111111", "positions_angstrom": [[3.808, 1.277, 10.144], [4.858, 1.587, 7.813], [5.716, 5.705, 10.308], [4.294, 5.002, 6.892], [0.357, 3.652, 11.43], [2.881, 5.283, 11.302], [3.892, 7.775, 10.266], [9.667, 4.363, 6.296], [8.791, 8.791, 8.439], [1.779, 4.188, 10.834], [9.619, 6.216, 7.959], [8.195, 3.984, 6.917], [4.408, 4.848, 10.872], [8.882, 0.385, 5.345], [7.023, 5.058, 6.561], [9.691, 4.436, 10.623], [2.601, 3.229, 6.08], [3.694, 9.285, 10.792], [7.958, 2.489, 10.787], [2.325, 1.642, 6.181], [2.687, 6.804, 10.77], [7.65, 1.052, 6.191], [6.029, -0.109, 11.22], [9.894, 7.629, 8.696], [6.577, 1.625, 13.521], [5.708, 5.776, 7.148], [1.197, 8.036, 6.42], [9.095, 6.431, 12.45], [0.794, 8.129, 8.017], [0.125, 5.529, 6.866], [5.323, 7.201, 10.855], [8.999, 10.402, 8.445], [2.305, 1.253, 7.784], [6.261, 8.028, 15.962], [0.942, 1.291, 5.438], [7.701, 0.554, 7.743], [5.988, 5.991, 8.736], [3.509, 1.893, 8.691], [8.442, 0.413, 12.344], [8.008, 8.584, 11.409], [6.147, 7.816, 14.322], [0.524, 9.231, 5.567], [7.24, 9.809, 12.155], [4.42, 0.192, 11.192], [10.288, 8.71, 12.84], [8.339, 3.732, 8.514], [1.289, 4.947, 13.917], [3.242, 3.494, 8.7], [4.696, 9.592, 7.257], [5.389, 7.23, 6.487], [7.774, 2.646, 6.138], [4.857, 0.524, 6.555], [4.173, 8.086, 7.164], [7.077, 4.935, 10.712], [3.883, 7.493, 8.658], [3.593, 0.827, 5.572], [8.229, 3.943, 10.127], [2.828, 6.934, 16.303], [9.41, 7.842, 11.728], [1.544, 5.079, 7.526], [6.196, 0.616, 5.657], [10.496, 2.073, 11.342], [2.6, 5.443, 12.929], [10.118, 7.528, 10.305], [0.556, 6.672, 5.799], [9.264, 0.356, 9.931], [0.413, 3.964, 13.006], [10.387, 0.167, 5.925], [2.803, 8.039, 6.304], [2.924, 4.26, 7.295], [9.047, 1.351, 11.172], [10.269, 0.291, 7.535], [5.273, 2.402, 22.092], [8.712, 0.625, 22.728], [6.311, 4.115, 23.72], [7.664, 2.379, 21.061], [2.036, 5.862, 24.697], [3.197, 7.359, 21.063], [5.697, 4.29, 19.467], [1.717, 5.753, 21.013], [6.238, 8.933, 19.395], [4.707, 6.069, 19.992], [1.718, 1.368, 19.013], [8.684, 7.698, 22.699], [9.721, 0.613, 24.475], [5.628, 0.365, 19.912], [7.04, 4.866, 17.194], [6.309, 0.615, 23.728], [8.507, 2.363, 24.822], [3.366, 7.613, 24.659], [7.199, 5.868, 23.102], [8.015, 7.695, 18.945], [5.661, 7.671, 20.794], [2.036, 9.359, 24.701], [4.348, 7.657, 22.766], [7.2, 2.364, 23.103], [1.611, 2.112, 20.875], [8.505, 5.857, 24.818], [7.966, 5.752, 21.2], [3.394, 4.39, 20.901], [7.72, 9.514, 20.995], [10.192, 9.259, 20.135], [9.723, 4.113, 24.462], [2.569, 5.987, 19.071], [3.636, 0.409, 18.827], [3.362, 0.611, 24.648], [0.285, 2.355, 23.759], [4.66, 9.323, 18.142], [7.2, 9.365, 23.106], [8.744, 3.979, 22.749], [2.734, 5.762, 22.884], [8.505, 9.359, 24.828], [0.284, 5.861, 23.762], [0.283, 9.359, 23.77], [6.309, 7.615, 23.729], [0.996, 4.108, 25.535], [4.173, 4.124, 22.808], [4.24, 0.631, 22.804], [0.87, 10.032, 17.939], [9.362, 4.098, 20.841], [7.256, 6.848, 17.276], [0.798, 4.006, 21.498], [9.721, 7.613, 24.471], [9.168, 7.423, 20.647], [3.364, 4.115, 24.647], [5.553, 6.924, 18.408], [3.324, 0.837, 20.92], [2.788, 9.384, 22.828], [7.234, 2.344, 18.37], [4.585, 2.265, 18.412], [5.89, 2.322, 20.092], [5.208, 9.436, 22.461], [0.996, 0.613, 25.544], [9.311, 0.472, 20.773], [0.604, 7.955, 17.873], [5.234, 5.777, 22.2], [0.63, 7.418, 21.548], [2.035, 2.36, 24.695], [0.995, 7.608, 25.542], [2.566, -0.134, 17.063], [1.588, 9.118, 21.165], [5.885, 2.564, 16.024], [0.511, 5.222, 17.175], [2.786, 2.401, 22.821], [4.972, 1.671, 14.094], [4.346, 4.683, 16.826], [2.312, 9.066, 14.468], [7.019, 6.498, 13.973], [0.716, 0.486, 21.606], [7.182, 9.929, 17.653], [8.877, 5.977, 14.297], [0.872, 0.784, 13.734], [6.652, 9.154, 13.534], [4.579, 7.472, 14.235], [10.564, 9.774, 15.982], [0.674, 9.67, 14.253], [2.248, 9.366, 19.376], [8.054, 0.958, 17.418], [4.454, 3.413, 14.054], [5.643, 3.641, 17.396], [1.598, 6.487, 17.555], [2.113, 4.46, 15.158], [8.454, 1.244, 15.785], [4.064, 0.822, 12.656], [10.221, 5.74, 19.98], [3.981, 8.975, 16.024], [4.698, 0.349, 15.321], [8.603, 4.311, 14.506], [8.77, 6.822, 15.932], [3.93, 5.382, 14.788], [9.558, 0.599, 18.404], [0.3, 6.17, 14.348], [10.056, 2.3, 20.269]]}, "run_times": ["melt and quench of 2 cells with the learned potential PET-MAD, 64 runs (173 atoms): 2,274 to 6,916 s each on 4 vCPUs (AMD EPYC, Intel Xeon).", "r²SCAN relaxation in VASP, 128 runs (173 atoms): 1,358 to 14,206 s each on 16 vCPUs (AMD EPYC, Intel Xeon).", "HSE06 single point in VASP, 4 runs (173 atoms): 2,264 to 3,886 s each on 16 vCPUs (AMD EPYC, Intel Xeon)."]}